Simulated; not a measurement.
{"formula": "BaPdF4", "space_group": "I4/mcm", "property": "core-level binding energy in X-ray photoemission", "of": {"line": "F 1s"}, "method": {"name": "HSE06 without the valence electrons' spin–orbit coupling, with a core electron taken out of one atom in a supercell of 48 atoms, and the valence electrons relaxed (ΔSCF)", "program": "dft", "known_error": "In our tests without moments, this calculation in HSE06 missed 25 measured lines of B to Ti by 0.45 eV on average, mostly on the low side."}, "notes": ["The hole leaves the supercell charged. The DFT code adds 0.82 eV for its periodic images, with the electrons' permittivity of 2.6 to 2.7 that it gives in r²SCAN.", "Counted from the valence band's top, an energy tells as much of that top as of the atom's charge, and a spectrum that is counted from the Fermi level would lie higher.", "The energies are the calculation's own, with no measured line to set their scale. In the supercell, the DFT code's search for a lower state of the electrons was off. Satellites, vibrations and surfaces are left out.", "The remaining notes are on the crystal's structure and ground state.", "In our tests on compounds of Rh, Ir, Pd, Pt or Au with oxygen or a halogen, the gap in r²SCAN was typically 30 to 50% narrower than HSE06's, which may itself be too wide."], "structure": {"cell": {"a": 6.181, "c": 10.881}, "sites": [["Ba", "4a", 0, 0, 0.25], ["Pd", "4d", 0, 0.5, 0], ["F", "16l", 0.1611, 0.6611, 0.128]], "relaxed_in": "r²SCAN", "starting_structure": "a calculated one from the Materials Project"}, "values": {"binding_energy_from_the_valence_band_top_eV": 681.31, "counted_from": "the valence band's top"}, "ground_state": {"method": "r²SCAN", "program": "dft", "energy_above_hull_meV_per_atom": 0, "magnetic_order": "none"}, "notes_on_the_results": {"notes": ["The same calculation in plain r²SCAN gives 683.28 eV. Part of that difference is the core's own, and alike in all of the element's crystals."]}, "run_times": {"this_property": ["HSE06 single point (12 atoms, 32 k-points): 8 s on 16 vCPUs (AMD EPYC).", "r²SCAN DFPT permittivity and Born charges with their ground state (12 atoms, 5×5×5 k-mesh, 5×5×5 k-mesh for the density and further k-points of its own for the field's response): 13 s on 16 vCPUs (AMD EPYC).", "pydefect, image-charge correction: 2 s on 4 vCPUs (Intel Xeon).", "HSE06 ΔSCF core-level binding energy from a ground state and a spin-polarised core-hole run (48 atoms, 8 k-points): 14 min on 32 vCPUs (AMD EPYC).", "r²SCAN single point (12 atoms, 32 k-points): 6 s on 4 vCPUs (Intel Xeon).", "r²SCAN ΔSCF core-level binding energy from a ground state and a spin-polarised core-hole run (48 atoms, 8 k-points): 55 s on 16 vCPUs (AMD EPYC).", "Together these used 7.6 vCPU-hours."]}}